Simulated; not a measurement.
{"formula": "ZrCl", "space_group": "R-3m", "property": "Seebeck coefficient against doping and temperature", "of": {"carriers": "electrons"}, "method": {"name": "Boltzmann equation at a constant relaxation time, on HSE06's bands with spin–orbit coupling, as our own script fitted them to its levels and r²SCAN's", "program": "The DFT code and BoltzTraP2 26.3.1", "known_error": "In our tests on five undoped semimetals at 300 K, it had the wrong sign in two, and missed the measured coefficients by 8 to 79 μV/K, while it gave another, Fe₂VAl, a false gap of about 1 eV. In later tests with the DFT code on ScAs and WSi₂, whose bands overlap by over 1 eV, it had the right signs, and missed their small coefficients by up to 7 μV/K. Our only test on a doped crystal whose bands overlap by over 0.1 eV in r²SCAN was Cu₃SbSe₄, which is really a semiconductor, and there it missed measured coefficients by up to 370 μV/K. Our checks add no k-points between the lines that a note describes, so a value can occasionally be off by several times what they show, above all where many bands cross near an edge, as in a supercell."}, "notes": ["Each mass is that of one parabolic band with as many electrons and the same conductivity or Seebeck coefficient. Those are of the electrons alone, and count the undoped crystal's own among them.", "While one sign of carrier conducts, the coefficient depends on how the relaxation time changes with energy, and not on its length. The second set of values has scattering in proportion to the density of states, which in doped crystals missed measurements by more, nearly always falling short, and sometimes had the wrong sign. Among undoped semimetals it had the measured sign in CoSi, NbP, NbAs, TaAs and ScAs, but on r²SCAN's bands not in Fe₂VAl.", "Doping only moves the Fermi level in the static crystal's bands, which is crude at 10²¹ per cm³. Phonon drag and polarons are left out, and whether the crystal can be so doped or so heated isn't calculated."], "caution": "Some of these results are doubtful; see the notes after them.", "values": {"net_doping_per_cm3": [1e+18, 1e+19, 1e+20, 1e+21], "seebeck_coefficient_microvolt_per_K": {"300 K": [-31, -32, -42, -63], "600 K": [-33, -34, -46, -93], "900 K": [-34, -35, -46, -100]}, "seebeck_coefficient_with_scattering_by_density_of_states_microvolt_per_K": {"300 K": [95, 95, 89, -37], "600 K": [88, 88, 89, 30], "900 K": [82, 82, 84, 64]}, "seebeck_coefficient_by_axis_microvolt_per_K": {"a": {"300 K": [-29, -31, -41, -64], "600 K": [-32, -33, -45, -93], "900 K": [-34, -35, -45, -100]}, "c": {"300 K": [-115, -113, -93, -3], "600 K": [null, null, null, null], "900 K": [null, null, null, null]}}, "conductivity_over_relaxation_time_1e18_per_ohm_m_s": {"300 K": [14, 14, 15, 27], "600 K": [19, 19, 19, 30], "900 K": [23, 23, 24, 33]}, "conductivity_over_relaxation_time_by_axis_1e18_per_ohm_m_s": {"a": {"300 K": [21, 21, 22, 40], "600 K": [28, 28, 28, 44], "900 K": [35, 35, 36, 49]}, "c": {"300 K": [0.56, 0.58, 0.68, 1.0], "600 K": [null, null, null, null], "900 K": [null, null, null, null]}}, "undoped_seebeck_coefficient_microvolt_per_K": {"300 K": -30, "600 K": -33, "900 K": -34}, "undoped_seebeck_coefficient_with_scattering_by_density_of_states_microvolt_per_K": {"300 K": 95, "600 K": 88, "900 K": 82}, "undoped_seebeck_coefficient_by_axis_microvolt_per_K": {"a": {"300 K": -29, "600 K": -32, "900 K": -34}, "c": {"300 K": -116, "600 K": null, "900 K": null}}, "undoped_conductivity_over_relaxation_time_1e18_per_ohm_m_s": {"300 K": 14, "600 K": 19, "900 K": 23}, "undoped_conductivity_over_relaxation_time_by_axis_1e18_per_ohm_m_s": {"a": {"300 K": 21, "600 K": 28, "900 K": 35}, "c": {"300 K": 0.56, "600 K": null, "900 K": null}}, "undoped_carriers_of_each_sign_per_cm3": {"300 K": 2.3e+20, "600 K": 3e+20, "900 K": 4e+20}, "fermi_level_above_the_conduction_band_bottom_eV": {"300 K": [0.02, 0.02, 0.03, 0.11], "600 K": [-0.01, 0.0, 0.01, 0.1], "900 K": [-0.04, -0.04, -0.02, 0.07]}, "conductivity_mass_in_electron_masses": {"300 K": [1.1, 1.1, 1.1, 1.2], "600 K": [1.2, 1.2, 1.2, 1.2], "900 K": [1.2, 1.2, 1.2, 1.3]}, "seebeck_mass_in_electron_masses": {"300 K": [3.3, 3.3, 3.3, 2.9], "600 K": [3.0, 3.0, 3.0, 2.9], "900 K": [2.9, 2.9, 2.9, 2.8]}, "highest_power_factor_over_relaxation_time_1e10_W_per_m_K2_s": {"300 K": 11, "600 K": 26, "900 K": 33}, "doping_at_that_power_factor_per_cm3": {"300 K": 1e+21, "600 K": 1e+21, "900 K": 1e+21}, "seebeck_coefficient_at_that_power_factor_microvolt_per_K": {"300 K": -63, "600 K": -93, "900 K": -100}, "overlap_of_these_bands_eV": 0.1}, "structure": {"cell": {"a": 3.428, "c": 26.627}, "sites": [["Zr", "6c", 0, 0, 0.1222], ["Cl", "6c", 0, 0, 0.3904]], "relaxed_in": "r²SCAN+rVV10", "starting_structure": "a calculated one from the Materials Project"}, "ground_state": {"method": "r²SCAN+rVV10", "program": "dft", "energy_above_hull_meV_per_atom": 0, "magnetic_order": "none"}, "notes_on_the_results": {"notes": ["The bands are r²SCAN's, corrected by a fit to HSE06's own levels at 62 k-points. Near the edges the fit misses a point that is left out of it by about 1 meV, on average.", "The bands have an overlap of 0.10 eV, against an overlap of 0.19 eV in r²SCAN with spin–orbit coupling. A narrow gap or an overlap can change much with the method, and these results with it.", "Within 0.3 eV of their bottom, the conduction bands have minima at the zone-boundary point k = (0.5, 0, 0.5) (3 valleys) and at a point near k = (0, 0.05, 0.4) (one valley, 0.23 eV higher). Here k is in the reciprocal axes of the conventional cell. Valleys with a barrier of under 15 meV between them count as one. Where two bands cross, the interpolation can make the crossing look like a valley.", "The sums count the calculated bands' states within 1.2 eV of the band edges, with BoltzTraP2's limit on the Fermi function's argument (fd._FD_XMAX) set to 60. For the second set, our script finds the mean squared velocity at each energy in bins of 0.005 meV, on up to eight randomly shifted k-meshes.", "BoltzTraP2 interpolated the bands from 1,439 k-points that symmetry leaves distinct, and misses further points near the edges by about 1 meV. The crystal's lattice planes lie up to 8.9 Å apart, so each k-point near a band edge was put on a line of 16 across the zone, at right angles to those planes. As a check, the sums were repeated with lines of half as many, and with a Fourier series that is smoother from one line to the next, and on a coarser mesh of the interpolated bands, each time with other random shifts. That changes the given tables of Seebeck coefficients and conductivities by 1% or less, with a coefficient's size taken as at least 86 μV/K and at most 500. The values along an axis are null wherever it conducts under 2% as well as the best, since the fit's errors of a few meV can exceed the bands' own dispersion along it.", "If the real crystal has a gap, even HSE06 may leave it too narrow or closed, since the structure was relaxed without one, which can move the bonds that set it.", "The undoped crystal's own electrons and holes change the coefficient by 10 μV/K or more up to 10²¹ per cm³ at 300 K, up to 10²¹ at 600 K and up to 10²¹ at 900 K, and the second set's often at heavier doping and lower temperature too. Those values hang on the overlap, and on giving electrons and holes the same relaxation time.", "The undoped values hang on the overlap, and the coefficient above all on the assumption that electrons and holes have the same relaxation time. At 300, 600 and 900 K the two sets disagree even in its sign, so the bands alone don't settle it.", "The values without an axis are for grains of all orientations side by side. It can conduct under 5% as well along c as it does at best, so the coefficient there is of little use, and a few carriers of the other sign can set it.", "The highest power factor is sought among the dopings of 10¹⁷ to 10²¹ per cm³ that give the coefficient the carriers' own sign, and leave the Fermi level within 0.5 eV of the overlap. At 300, 600 and 900 K it is still rising at one of those limits. At 300 and 600 K its coefficient is under 100 μV/K in size, so the carriers' own conduction of heat would leave a poor thermoelectric."]}, "run_times": {"this_property": ["r²SCAN single point, 2 runs (4 atoms): 3 s (98 k-points) and 20 s (2,700 k-points) on 4 vCPUs.", "r²SCAN single point with band energies, 2 runs (4 atoms, 578 k-points): 7 s (bands at 8 k-points) and 13 s (bands at 267 k-points) on 4 vCPUs (AMD EPYC).", "r²SCAN single point with band energies (4 atoms, 578 k-points, bands at 1,008 k-points): 9 s on 16 vCPUs (AMD EPYC).", "r²SCAN+SOC single point with band energies, 6 runs (4 atoms, 722 k-points): from 6 s (bands at 8 k-points) to 17 s (bands at 256 k-points) on 16 vCPUs (AMD EPYC), summing to 62 s.", "Gaussian-process model of a hybrid's correction to the bands, 3 runs: 2 s each on 4 vCPUs (AMD EPYC), summing to 6 s.", "HSE06+SOC single point with band energies, 2 runs (4 atoms, 100 k-points, light settings): 39 s (bands at 20 k-points) and 42 s (bands at 28 k-points) on 16 vCPUs (AMD EPYC).", "r²SCAN+SOC single point with band energies, 4 runs (4 atoms, 722 k-points): from 14 s (bands at 245 k-points) to 18 s (bands at 246 k-points) on 16 vCPUs (Intel Xeon), summing to 66 s.", "BoltzTraP2, band interpolation and Boltzmann transport, 4 runs (4 atoms, 5 bands): from 20 s (731 irreducible k-points) to 51 s (1,439 irreducible k-points) on 4 vCPUs (Intel Xeon), summing to 1.9 min.", "BoltzTraP2, band interpolation and search for valleys (4 atoms, 5 bands, 462 irreducible k-points): 6 s on 4 vCPUs (Intel Xeon).", "Together these used 70 vCPU-minutes."]}}